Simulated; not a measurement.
{"title": "Ti dissolved in NbAl₃", "series": ["Guests in NbAl₃, on the Al site", "Guests in NbAl₃, on the Nb site", "Ti in intermetallic compounds, on a host atom's site"], "method": "Plane-wave PAW DFT in our DFT code, in a neutral periodic cell of the ideal crystal, of fixed size, at 0 K, with no zero-point energy or spin–orbit coupling. The learned potential PET-OMat-S 1.0 proposed starting structures, and gives none of the values. r²SCAN relaxed them with quicker settings: a 2×2×2 k-mesh, a smearing of 0.2 eV, coarser grids, larger cores for a host's late metals, and plane waves that fade out around 390 eV. r²SCAN's energies are single points at those structures, on a 6×6×5 mesh (interpolated from a coarser one) with that cutoff at 390 eV and a search for lower electronic and magnetic states, and are extrapolated from a smearing of 0.1 eV to none. PBEsol, RPBE and optB86b-vdW gave single points on the coarse mesh, with spin only where r²SCAN has moments and with those structures stretched to each one's own lattice, and take r²SCAN's correction for the mesh.", "definitions": "A solution energy is that of putting one guest atom in the crystal, and is positive where that costs energy. The guest comes from hexagonal close-packed Ti. A removed host atom goes to a reservoir at either of two limits. Each is where the host meets that pure element (body-centred cubic Nb; face-centred cubic Al) or, if that comes first, where the other element's vacancies cost nothing. Each method has its own limits, which are named as in r²SCAN. These are outer bounds, which ignore antisites, the host's other compounds and any that the guest would form. A relaxation volume is by how much the defect would swell the crystal at a fixed shape (which the bulk modulus also assumes), from the cell's pressure. The strain energy is roughly what that swelling would take off the solution energy, and hasn't been taken off. A route's highest saddle includes the making of any vacancy, and so is its activation energy in equilibrium, along its easiest direction. Routes and sites that aren't listed aren't compared, and may be lower.", "known_errors": "These solution energies haven't been checked against measurements. In compounds, activation energies were on average 51% off the measured ones, and 9 of 10 were too high. That misses our mark for the values. In tests, a final mesh 1.6 times as dense moved 9 solution energies by 0.03 eV on average (0.9% of their size, and 0.06 eV at most). Cells of twice the size moved 15 solution energies by 0.05 eV on average (1.4% of their size, and 0.19 eV at most). VASP in our DFT code's place moved 9 solution energies by 0.01 eV on average (0.3% of their size, and 0.03 eV at most).", "doubts": ["Some of these results are doubtful; see the notes after them."], "host": {"name": "NbAl₃", "structure": "TiAl₃ type", "space_group": "I4/mmm (139)", "r²SCAN lattice constants, Å": [3.835, 3.835, 8.579], "r²SCAN bulk modulus, GPa": 136, "supercell": "108 sites, at least 11.5 Å from their images", "formation energy, eV per atom": {"r²SCAN": -0.48, "PBEsol": -0.42, "RPBE": -0.42, "optB86b-vdW": -0.42}, "r²SCAN mean Bader charges, e": {"Nb": -0.58, "Al": 0.19}, "r²SCAN chemical potentials, in eV from the pure elements'": {"Nb-rich": {"Nb": 0.0, "Al": -0.64}, "Al-rich": {"Nb": -1.93, "Al": 0.0}}}, "sites": {"on the Nb site": {"solution energy, eV": {"against pure Nb": {"r²SCAN": 0.27, "PBEsol": 0.14, "RPBE": 0.17, "optB86b-vdW": 0.12}, "Nb-rich": {"r²SCAN": 0.27, "PBEsol": 0.14, "RPBE": 0.17, "optB86b-vdW": 0.12}, "Al-rich": {"r²SCAN": -1.65, "PBEsol": -1.56, "RPBE": -1.5, "optB86b-vdW": -1.56}}, "agreement": "r²SCAN, PBEsol, RPBE and optB86b-vdW put its value against pure Nb from 0.12 to 0.27 eV, a spread of 56% of r²SCAN's value.", "in r²SCAN": {"guest's nearest atoms' distances, Å": {"Al": [2.69, 2.69, 2.69, 2.69, 2.86, 2.86, 2.86, 2.86, 2.86, 2.86, 2.86, 2.86]}, "guest's Bader charge, e": 0.82, "guest's Bader volume, Å³": 12.3, "guest's moment, μB": 0.0, "relaxation volume, Å³": -0.2, "those distances in the perfect crystal, Å": {"Al": [2.71, 2.71, 2.71, 2.71, 2.88, 2.88, 2.88, 2.88, 2.88, 2.88, 2.88, 2.88]}, "guest's distance from the site, Å": 0.0, "largest move of a host atom, Å": 0.02, "strain energy of the fixed cell, eV": 0.0, "atoms around the guest (x y z from it, Å)": "Al -1.90 -1.90 0.00; Al 1.90 1.90 0.00; Al 1.90 -1.90 0.00; Al -1.90 1.90 0.00; Al 0.00 -1.91 2.13; Al 1.91 0.00 2.13; Al -1.91 0.00 2.13; Al 0.00 1.91 2.13; Al 0.00 -1.91 -2.13; Al -1.91 0.00 -2.13; Al 1.91 0.00 -2.13; Al 0.00 1.91 -2.13"}}, "on the Al site": {"solution energy, eV": {"against pure Al": {"r²SCAN": 0.51, "PBEsol": 0.52, "RPBE": 0.49, "optB86b-vdW": 0.5}, "Nb-rich": {"r²SCAN": -0.13, "PBEsol": -0.05, "RPBE": -0.06, "optB86b-vdW": -0.06}, "Al-rich": {"r²SCAN": 0.51, "PBEsol": 0.52, "RPBE": 0.49, "optB86b-vdW": 0.5}}, "agreement": "r²SCAN, PBEsol, RPBE and optB86b-vdW put its value against pure Al from 0.49 to 0.52 eV, a spread of 6% of r²SCAN's value.", "in r²SCAN": {"guest's nearest atoms' distances, Å": {"Nb": [2.77, 2.77, 2.77, 2.77], "Al": [2.87, 2.87, 2.87, 2.87, 2.87, 2.87, 2.87, 2.87]}, "guest's Bader charge, e": 0.96, "guest's Bader volume, Å³": 11.6, "guest's moment, μB": 0.25, "relaxation volume, Å³": 3.0, "those distances in the perfect crystal, Å": {"Nb": [2.71, 2.71, 2.71, 2.71], "Al": [2.88, 2.88, 2.88, 2.88, 2.88, 2.88, 2.88, 2.88]}, "guest's distance from the site, Å": 0.0, "largest move of a host atom, Å": 0.06, "strain energy of the fixed cell, eV": 0.0, "atoms around the guest (x y z from it, Å)": "Nb -1.96 1.96 0.00; Nb -1.95 -1.96 0.00; Nb 1.96 -1.96 0.00; Nb 1.96 1.96 0.00; Al -1.93 0.00 -2.12; Al 0.00 1.93 -2.12; Al 0.00 -1.94 -2.12; Al 1.94 0.00 -2.12; Al 0.00 1.93 2.12; Al 0.00 -1.93 2.12; Al -1.93 0.00 2.12; Al 1.94 0.00 2.12", "each Wyckoff site's energy over the lowest, with the quicker settings, eV": [["2b", 0.0], ["4d", 0.39]]}}}, "compared": {"Nb-rich": {"lowest of these sites": {"r²SCAN": "Al site", "PBEsol": "Al site", "RPBE": "Al site", "optB86b-vdW": "Al site"}, "each route's highest saddle over the guest on its lowest site, eV": {"by Al vacancies": {"r²SCAN": 2.99, "PBEsol": 2.78, "RPBE": 2.54, "optB86b-vdW": 2.64}}}, "Al-rich": {"lowest of these sites": {"r²SCAN": "Nb site", "PBEsol": "Nb site", "RPBE": "Nb site", "optB86b-vdW": "Nb site"}, "each route's highest saddle over the guest on its lowest site, eV": {"by Al vacancies": {"r²SCAN": 5.8, "PBEsol": 5.43, "RPBE": 5.09, "optB86b-vdW": 5.26}}}}, "notes_on_the_results": {"doubts": ["The route by Al vacancies has doubts, which its own record lists."]}, "run_times": ["r²SCAN relaxation of the perfect supercell, in our DFT code (108 atoms): 38 s on 16 vCPUs (AMD EPYC).", "r²SCAN single points at the full cutoff, on the fine mesh with a search for lower electronic states, and on the coarse mesh, in our DFT code, 3 runs (108 atoms): 26 to 39 s each on one H100.", "single points in PBEsol, RPBE, optB86b-vdW, in our DFT code, 3 runs (108 atoms): 9 to 24 s each on one H100.", "relaxations of a reference crystal or molecule in each functional, in our DFT code, 8 runs (1 to 4 atoms): 5 to 50 s each on 8 vCPUs (AMD EPYC, Intel Xeon).", "a search for single sites' forms with the learned potential PET-OMat-S 1.0, which only proposes structures, 2 runs (108 atoms): 37 to 58 s each on 4 vCPUs (AMD EPYC, Intel Xeon).", "r²SCAN relaxations of one site, in our DFT code, 2 runs (108 atoms): 101 to 246 s each on 8 vCPUs (AMD EPYC 9755)."]}